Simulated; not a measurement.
{"formula": "HfGeTe", "space_group": "P4/nmm", "property": "phonon spectrum", "method": {"name": "harmonic phonons by finite displacements in r²SCAN+rVV10", "program": "The DFT code for the forces and phonopy 4.13 for the interpolation, with our own scripts for the force constants and sums", "known_error": "In our tests on crystals that r²SCAN makes metals without moments, the entropy at 298 K was typically 2% from the measured one and at worst 13% too low (13 crystals), the highest optical frequency at Γ, without any longitudinal shift, typically 4% and at worst 14% (14), and the zone's boundary wasn't tested."}, "notes": ["The force constants are from frozen waves at 8 distinct wavevectors, on a superlattice that is at least 10 Å across.", "The electrons are smeared by 0.15 eV, which weakens any anomaly that comes from the Fermi surface.", "The sums over the modes are given whether or not the crystal survives to each temperature, and leave out anharmonicity, thermal expansion and the electrons' part.", "The k-points can move a metal's low modes far: in our tests a denser mesh raised one by half in one metal, and made a large imaginary one real in another.", "An instability that the Fermi surface causes between the calculated wavevectors could be missed, as could a weak one to a uniform strain.", "The Debye temperature is that of a Debye spectrum with the same mean frequency, and can lie far from the usual one, which rests on the sound waves.", "The dispersion's lines are in the reciprocal axes of the conventional cell, and run from Γ up to the wave that doubles the primitive cell. A point with * is interpolated, which is least sure for the lowest branches, and can make a real mode imaginary.", "The values leave out spin–orbit coupling.", "The remaining notes are on the crystal's structure and ground state.", "A real form can lie above another if it is made at high pressure or temperature. DFT can also misrank two forms, as r²SCAN puts rutile above anatase, and hcp Co above bcc."], "caution": "Some of these results are doubtful; see the notes after them.", "structure": {"origin_choice": 2, "cell": {"a": 3.866, "c": 8.486}, "sites": [["Hf", "2c", 0.25, 0.25, 0.246], ["Ge", "2a", 0.75, 0.25, 0], ["Te", "2c", 0.25, 0.25, 0.6218]], "relaxed_in": "r²SCAN+rVV10", "starting_structure": "a measured one from the Crystallography Open Database"}, "values": {"has_imaginary_modes": false, "highest_frequency_cm-1": 219, "optical_frequencies_at_gamma_cm-1": [75, 75, 104, 104, 130, 142, 146, 146, 152, 152, 164, 176, 176, 188, 214], "frequencies_at_zone_boundary_cm-1": {"Z": [46, 46, 54, 54, 60, 90, 116, 116, 128, 128, 148, 163, 167, 167, 169, 169, 189, 219], "M": [80, 80, 112, 112, 113, 113, 118, 118, 129, 129, 153, 153, 184, 184, 192, 192, 201, 201], "A": [87, 87, 102, 102, 109, 109, 113, 113, 137, 137, 164, 164, 176, 176, 194, 194, 202, 202], "R": [94, 94, 108, 108, 109, 109, 133, 133, 143, 143, 165, 165, 167, 167, 183, 183, 204, 204], "X": [100, 100, 108, 108, 109, 109, 133, 133, 137, 137, 165, 165, 166, 166, 182, 182, 206, 206]}, "dispersion_cm-1": {"(ζ, 0, 0)": {"ζ = 0": [0, 0, 0, 75, 75, 104, 104, 130, 142, 146, 146, 152, 152, 164, 176, 176, 188, 214], "ζ = 1/8*": [30, 32, 45, 81, 83, 107, 110, 132, 138, 148, 152, 152, 157, 164, 175, 177, 189, 212], "ζ = 1/4*": [59, 62, 85, 93, 94, 106, 123, 140, 141, 149, 151, 151, 164, 168, 174, 181, 193, 210], "ζ = 3/8*": [85, 90, 98, 102, 106, 114, 131, 132, 142, 142, 154, 163, 169, 170, 172, 186, 200, 208], "ζ = 1/2": [100, 100, 108, 108, 109, 109, 133, 133, 137, 137, 165, 165, 166, 166, 182, 182, 206, 206]}, "(ζ, ζ, 0)": {"ζ = 0": [0, 0, 0, 75, 75, 104, 104, 130, 142, 146, 146, 152, 152, 164, 176, 176, 188, 214], "ζ = 1/8*": [35, 41, 67, 88, 88, 107, 109, 135, 140, 149, 152, 157, 157, 165, 173, 180, 189, 211], "ζ = 1/4": [61, 78, 102, 103, 107, 112, 121, 128, 137, 153, 155, 159, 167, 181, 181, 182, 191, 206], "ζ = 3/8*": [76, 99, 106, 108, 111, 113, 120, 122, 138, 142, 153, 154, 173, 182, 192, 193, 198, 199], "ζ = 1/2": [80, 80, 112, 112, 113, 113, 118, 118, 129, 129, 153, 153, 184, 184, 192, 192, 201, 201]}, "(0, 0, ζ)": {"ζ = 0": [0, 0, 0, 75, 75, 104, 104, 130, 142, 146, 146, 152, 152, 164, 176, 176, 188, 214], "ζ = 1/8*": [13, 13, 17, 73, 73, 106, 106, 124, 142, 142, 145, 155, 155, 164, 176, 176, 188, 214], "ζ = 1/4*": [26, 26, 35, 68, 68, 109, 109, 112, 136, 136, 147, 160, 160, 164, 174, 174, 189, 216], "ζ = 3/8*": [38, 38, 51, 60, 60, 99, 113, 113, 131, 131, 148, 163, 164, 164, 172, 172, 189, 218], "ζ = 1/2": [46, 46, 54, 54, 60, 90, 116, 116, 128, 128, 148, 163, 167, 167, 169, 169, 189, 219]}}, "density_of_states": {"bin_width_cm-1": 20, "percent_of_modes": [0, 1, 2, 5, 11, 17, 15, 14, 17, 13, 6]}, "mean_frequency_cm-1": 140, "mean_frequency_by_element_cm-1": {"Hf": 121, "Ge": 164, "Te": 135}, "debye_temperature_of_the_mean_frequency_K": 268, "widest_gap_cm-1": 0, "zero_point_energy_meV_per_atom": 26.0, "vibrational_free_energy_meV_per_atom": {"50 K": 26, "100 K": 21, "200 K": 0, "298 K": -33, "600 K": -177, "1000 K": -427}, "vibrational_entropy_J_per_K_mol_atoms": {"50 K": 3.6, "100 K": 12.8, "200 K": 27.2, "298 K": 36.5, "600 K": 53.6, "1000 K": 66.3}, "isochoric_heat_capacity_J_per_K_mol_atoms": {"50 K": 8.4, "100 K": 17.8, "200 K": 22.8, "298 K": 23.9, "600 K": 24.7, "1000 K": 24.9}, "isochoric_specific_heat_at_298_K_J_per_g_K": 0.19, "mean_on_site_force_constant_N_per_m": {"Hf": 169, "Ge": 121, "Te": 145}, "rms_displacement_along_one_axis_at_298_K_Å": {"Hf": 0.065, "Ge": 0.074, "Te": 0.068}, "rms_displacement_along_one_axis_at_0_K_Å": {"Hf": 0.03, "Ge": 0.039, "Te": 0.033}, "rms_displacement_by_axis_at_298_K_Å": {"Hf": {"c": 0.065, "perpendicular to c": 0.066}, "Ge": {"c": 0.07, "perpendicular to c": 0.076}, "Te": {"c": 0.071, "perpendicular to c": 0.067}}}, "ground_state": {"method": "r²SCAN+rVV10", "program": "dft", "energy_above_hull_meV_per_atom": 14, "magnetic_order": "none"}, "notes_on_the_results": {"notes": ["The zone's boundary is listed only where a wave doubles the cell. The softest mode there has 52% of its kinetic energy on Hf and 43% on Te, and moves the atoms mostly perpendicular to c.", "The spectrum has no gap wider than 6 cm⁻¹.", "It's calculated as a metal, without LO–TO splitting, so if the real crystal has a gap, the top of each band of modes may be too low.", "The remaining notes are on the crystal's structure and ground state.", "Started from a learned potential's guess instead, DFT relaxes the crystal into another form, with space group P4/nmm and 22.87 Å³ per atom, which is 15 meV per atom lower.", "The crystal lies 14 meV per atom above another structure of this formula, one from the Materials Project in space group P4/nmm too but with its atoms arranged differently."]}, "run_times": {"this_property": ["r²SCAN+rVV10 single point (6 atoms, 1,024 k-points): 20 s on 4 vCPUs (AMD EPYC).", "r²SCAN+rVV10 single point, 25 runs: from 24 s (6 atoms, 1,024 k-points) to 2.5 min (24 atoms, 256 k-points) on 16 vCPUs (AMD EPYC), summing to 30 min.", "phonopy, phonon spectrum and thermal properties from given force constants (6 atoms): 2 s on 4 vCPUs (Intel Xeon).", "phonopy, phonon density of states from given force constants (6 atoms): 2 s on 4 vCPUs (Intel Xeon).", "phonopy, phonon dispersion from given force constants (6 atoms): 2 s on 4 vCPUs (Intel Xeon).", "Together these used 7.9 vCPU-hours."]}}